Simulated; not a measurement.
{"formula": "Ti4Co2Al5", "space_group": "P2/m", "property": "magnetic moments under pressure", "method": {"name": "r²SCAN, from cells of slightly less and more volume with the shape and atoms relaxed, at 0 K", "program": "dft", "known_error": "In our tests of r²SCAN on three strongly magnetic metals, the net moment's fall with pressure was within 12% of the measured one in two of them, but three times too small in YFe₂, and in 29 crystals whose d ln m/d ln V was 1 or more, another meta-GGA found no magnetic order in half, and typically differed by a factor of two in the rest."}, "notes": ["The remaining notes are on the crystal's structure and ground state.", "r²SCAN puts the magnetic metals Cr, Fe and Co too low in energy beside many of their compounds, so one that has been made can seem unstable, most of all where that element is among its competing phases.", "r²SCAN can give a metal moments that are too large, or that the real one lacks, and can choose the wrong order."], "structure": {"cell": {"a": 6.807, "b": 2.952, "c": 8.4, "beta": 94.61}, "sites": [["Ti", "2m", 0.2851, 0, 0.562], ["Ti", "2m", 0.3175, 0, 0.1434], ["Co", "2n", 0.4221, 0.5, 0.3602], ["Al", "1b", 0, 0.5, 0], ["Al", "2n", 0.0425, 0.5, 0.3279], ["Al", "2n", 0.3364, 0.5, 0.8557]], "relaxed_in": "r²SCAN", "starting_structure": "a calculated one from the Open Quantum Materials Database"}, "values": {"log_moment_slope_with_log_volume": 3.41, "hydrostatic_bulk_modulus_GPa": 124}, "ground_state": {"method": "r²SCAN", "program": "dft", "energy_above_hull_meV_per_atom": 106, "magnetic_order": "antiferromagnetic"}, "notes_on_the_results": {"notes": ["With 2% less and more volume (steps of 0.02 in ln V), and the shape and atoms relaxed, in the same magnetic order, the pressure changes by +2.59 and −2.38 GPa, which is a bulk modulus of 124 GPa. Each 1% of volume changes a by 0.33%, b by 0.37% and c by 0.30%, and the angles too.", "The integral of the spin density's size, which is 0.19 μB per atom, changes by −6.80% when squeezed and by +6.83% when stretched, so d ln m/d ln V is 3.41."]}, "run_times": {"this_property": ["r²SCAN relaxation in a fixed cell, 7 runs (22 atoms, 270 k-points, spin-polarised): from 29 s (2 steps) to 2.2 min (4 steps) on 16 vCPUs, summing to 9.1 min."]}}